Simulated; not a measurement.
{"formula": "Er2Cu(SO4)2(TeO3)2", "space_group": "P-1", "property": "magnetic ground state among collinear orders", "method": {"name": "r²SCAN", "program": "our DFT code", "known_error": "On insulators without a U in our tests, it told rightly whether a magnet has a net moment or is an antiferromagnet in 124 of 135, missed measured ordered moments by 0.4 μB on average, and gave an order to 9 of 22 that really have none. Its competing phases and elements may have used one too. Put on one zero, their energies agreed within 0.13 meV per atom in nine of ten, but about one magnetic run in fifty ended in another state."}, "notes": ["The moments are spins alone, and a site's is that within a sphere whose radius is about 0.4 of its atom's shortest bond.", "A label such as O4 counts that element's sites, in the structure's order.", "The values with spin–orbit coupling rest on a further run, with no atom moved and the spins started along c. All the others leave it out. That run, and the one without it on the same k-points, are VASP's in r²SCAN, since our DFT code can't add it with our PAW files that hold 4f electrons in the core. VASP's hold them there too.", "Er is calculated as trivalent, with its 4f electrons held in the core, so their moment and levels are left out. Its PAW file is pslibrary's, regenerated with an added f projector that was set by agreement with VASP.", "The ground state's values with spin–orbit coupling are our DFT code's without it, plus the changes that VASP finds in r²SCAN, since our DFT code can't add it with our PAW files that hold 4f electrons in the core."], "caution": "Some of these results are doubtful; see the notes after them.", "values": {"magnetic_order_without_4f_moments": "antiferromagnetic", "kind_of_order_is_decided_in_this_method": true, "net_moment_without_4f_moments_μB_per_formula_unit": 0.0, "site_moments_without_4f_moments_μB": {"Cu": [0.69, -0.69], "O4": [0.07, -0.07], "O6": [0.06, -0.06]}, "with_spin_orbit": {"sizes_of_spin_moments_without_4f_moments_μB": {"Cu": 0.68}}, "without_it_on_the_same_k_points": {"sizes_of_spin_moments_without_4f_moments_μB": {"Cu": 0.69}}, "list_of_orders": [{"order": "the ground state's order (spins opposed in all of the Cu–Cu pairs at 5.14 Å, all at 7.79 Å and all at 8.07 Å)", "energy_meV_per_magnetic_atom": -2.9}, {"order": "spins opposed in all of the Cu–Cu pairs at 5.14 Å, none at 7.79 Å and none at 8.07 Å", "energy_meV_per_magnetic_atom": -2.9}, {"order": "spins opposed in all of the Cu–Cu pairs at 5.14 Å, all at 7.79 Å and none at 8.07 Å", "energy_meV_per_magnetic_atom": -2.8}, {"order": "spins opposed in all of the Cu–Cu pairs at 5.14 Å, none at 7.79 Å and all at 8.07 Å", "energy_meV_per_magnetic_atom": -2.8}, {"order": "parallel spins", "energy_meV_per_magnetic_atom": 0}]}, "structure": {"cell": {"a": 5.139, "b": 7.79, "c": 8.068, "alpha": 62.44, "beta": 74.02, "gamma": 85.17}, "sites": [["Er", "2i", 0.0657, 0.2506, 0.5212], ["Cu", "1a", 0, 0, 0], ["Te", "2i", 0.4931, 0.726, 0.1545], ["S", "2i", 0.2581, 0.7466, 0.749], ["O", "2i", 0.1431, 0.7424, 0.9377], ["O", "2i", 0.1481, 0.5843, 0.7364], ["O", "2i", 0.176, 0.9226, 0.5923], ["O", "2i", 0.2517, 0.9275, 0.1588], ["O", "2i", 0.2507, 0.5581, 0.3902], ["O", "2i", 0.2709, 0.1874, 0.7534], ["O", "2i", 0.4446, 0.2603, 0.289]], "relaxed_in": "r²SCAN", "starting_structure": "a measured one from the Crystallography Open Database"}, "ground_state": {"method": "r²SCAN", "program": "our DFT code", "energy_above_hull_meV_per_atom": 0}, "notes_on_the_results": {"notes": ["By their coarse meshes of k-points, the list's energies can be several meV off.", "Spins are opposed in all of the Cu–Cu pairs at 5.14 Å. The spins form alternating (111) layers, 4.4 Å apart.", "This is the lowest state found from nine collinear starts. The list's distances and energies, per Cu, are from rougher runs with fewer k-points, on the structure relaxed from parallel spins. With the full k-points, and relaxed only where that promised a gain, this state lies 2.9 meV per Cu below parallel spins. Relaxing this order promised next to no gain, so its structure is the one to which the parallel start relaxed. The list leaves out further states, from 0.0 up.", "Without a U, the gap in r²SCAN of a compound with moments on an open d shell can be several times too narrow."]}}